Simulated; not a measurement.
{"formula": "LuMoO4", "space_group": "C2/c", "property": "lattice thermal conductivity", "of": {"temperature_K": 300}, "method": {"name": "the phonons' Boltzmann equation with three-phonon, four-phonon and isotope scattering but none by spins, and wave-like tunnelling between branches, on forces from r²SCAN+U", "program": "The DFT code, phono3py 4.13 and FourPhonon 1.3, with our own scripts for the force constants", "known_error": "In our test of r²SCAN near 300 K on 44 crystals that are bonded in three dimensions, it lay typically 13% above single crystals' measured values and 50% above polycrystals', and one in ten was off by a factor of 2. None of those was a metal or a magnet, or held hydrogen."}, "notes": ["The crystal is taken as perfectly ordered, and any mixing of its elements on one kind of site, as in a solid solution, would usually lower the conductivity, and greatly if their masses differ widely.", "The conductivity is a mean over directions, for the perfect lattice as it is at 0 K, whether or not that survives to this temperature.", "The force constants were fitted to the forces in 58 randomly displaced supercells, with Born charges found by perturbation theory with PBEsol+U, on the crystal as relaxed in that, with a U of 4.38 eV on Mo.", "The strongest bonds set the cubic forces' share, which says little of a loosely held atom.", "The carriers' medians are weighted by the heat that each mode carries, and that of the free path needn't be the product of the other two. These medians follow whichever modes still carry the heat, so more scattering can raise them.", "Branches are counted from the lowest at each wavevector.", "The phonons' mesh has 770 wavevectors, and a listed mode's share of the heat is that of all its equivalent wavevectors together. The modes nearest Γ also stand for the longer waves that the mesh misses, so their shares, and those of the lowest frequencies, depend on the mesh.", "Tunnelling between branches is in the conductivity, and is left out of the shares of the heat and of the medians.", "The grains' walls are taken to scatter every phonon. The values by axis within one grain have the bulk crystal's tunnelling.", "The heat capacity and the diffusivity too are the vibrations' alone.", "Wavevectors q are in the reciprocal axes of the conventional cell. After ≡ comes the shortest equivalent one.", "The remaining notes are on the crystal's structure and ground state.", "The gap in r²SCAN+U may be too narrow, but a U on Mo or W can also open a gap in a crystal that is really a metal.", "r²SCAN+U can choose the wrong magnetic order, or give one to a crystal that really has none.", "A U can give moments to a compound with one d electron that really has none, as it does the metal SrVO₃, and VO₂, whose ions really pair."], "caution": "The crystal's structure or ground state is in some doubt; see the notes after the results.", "values": {"conductivity_W_per_m_K": 6.0, "conductivity_by_axis_W_per_m_K": {"a": 6.5, "b": 4.9, "c": 6.4}, "principal_conductivities_W_per_m_K": [4.9, 6.4, 6.7], "isotopically_pure_conductivity_W_per_m_K": 6.0, "conductivity_in_100_nm_grains_W_per_m_K": 4.0, "conductivity_by_axis_within_one_100_nm_grain_W_per_m_K": {"a": 4.4, "b": 3.4, "c": 4.4}, "frequency_below_which_heat_is_carried_in_100_nm_grains_cm-1": {"50%": 81, "90%": 351}, "percent_of_heat_by_the_lowest_three_branches_in_100_nm_grains": 64, "lattice_thermal_diffusivity_mm2_per_s": 2.2, "isochoric_heat_capacity_MJ_per_m3_K": 2.69, "heat_carriers": {"median_free_path_nm": 36, "median_speed_km_per_s": 2.9, "median_lifetime_ps": 10, "percent_of_heat_capacity_that_carries_half_the_heat": 0.73}, "frequency_below_which_heat_is_carried_cm-1": {"50%": 62, "90%": 269}, "percent_of_heat_by_frequency_cm-1": {"0 to 50": 31, "50 to 100": 44, "100 to 150": 8, "150 to 200": 4, "200 to 250": 2, "250 to 300": 2, "300 to 350": 2, "350 to 400": 2, "400 to 450": 1, "over 450": 4}, "percent_of_heat_by_branch": {"1": 20, "2": 30, "3": 27, "4": 2, "5": 1, "6": 4, "7 to 36": 17}, "modes_that_carry_the_most_heat": [{"branch": 3, "at": "q = (0, 0, 1/11)", "equivalent_wavevectors": 2, "frequency_cm-1": 50, "speed_km_per_s": 6.0, "lifetime_ps": 41, "percent_of_heat": 4.0}, {"branch": 3, "at": "q = (1/7, 0, 0)", "equivalent_wavevectors": 2, "frequency_cm-1": 57, "speed_km_per_s": 5.9, "lifetime_ps": 37, "percent_of_heat": 3.4}, {"branch": 3, "at": "q = (0, 1/5, 0)", "equivalent_wavevectors": 2, "frequency_cm-1": 35, "speed_km_per_s": 5.5, "lifetime_ps": 46, "percent_of_heat": 2.9}, {"branch": 2, "at": "q = (1/7, 0, −1/11)", "equivalent_wavevectors": 2, "frequency_cm-1": 25, "speed_km_per_s": 3.4, "lifetime_ps": 98, "percent_of_heat": 2.8}, {"branch": 2, "at": "q = (0, 0, 1/11)", "equivalent_wavevectors": 2, "frequency_cm-1": 27, "speed_km_per_s": 3.2, "lifetime_ps": 92, "percent_of_heat": 2.7}, {"branch": 3, "at": "q = (0, 1/5, 1/11)", "equivalent_wavevectors": 4, "frequency_cm-1": 58, "speed_km_per_s": 5.4, "lifetime_ps": 17, "percent_of_heat": 2.1}, {"branch": 1, "at": "q = (1/7, 1/5, −1/11)", "equivalent_wavevectors": 4, "frequency_cm-1": 30, "speed_km_per_s": 3.1, "lifetime_ps": 51, "percent_of_heat": 2.0}, {"branch": 2, "at": "q = (1/7, 1/5, −1/11)", "equivalent_wavevectors": 4, "frequency_cm-1": 31, "speed_km_per_s": 3.2, "lifetime_ps": 46, "percent_of_heat": 2.0}], "heat_capacity_weighted_anharmonic_linewidth_percent_of_frequency": 2.0, "cubic_forces_at_classical_thermal_displacements_percent_of_harmonic": 15, "four_phonon_percent_of_heat_carrying_phonons_scattering": 4, "tunnelling_percent_of_conductivity": 5}, "structure": {"cell": {"a": 6.89, "b": 10.843, "c": 5.028, "beta": 131.41}, "sites": [["Lu", "4e", 0, 0.1317, 0.25], ["Mo", "4e", 0, 0.6018, 0.25], ["O", "8f", 0.1508, 0.2924, 0.6428], ["O", "8f", 0.2458, 0.4664, 0.2129]], "relaxed_in": "r²SCAN+U (U = 2.7 eV on Mo)", "starting_structure": "a calculated one from the Alexandria database"}, "ground_state": {"method": "r²SCAN+U", "program": "dft", "energy_above_hull_meV_per_atom": 0, "magnetic_order": "antiferromagnetic"}, "notes_on_the_results": {"notes": ["The direction of the lowest principal value lies along b.", "The forces are those of the antiferromagnetic state that was calculated, at 0 K. Its spins or orbitals then have less symmetry than the crystal, so the fit averages the force constants over their domains, and misses the harmonic forces by 0.8%. Heat that the spins carry is left out, and so is their scattering of phonons. That scattering would lower the lattice's part, above all where the spins are disordered. In our test at 300 K, MnF₂, MnO and MnTe, and NiO and Fe₂O₃ with a U, came out at 0.7 to 1.4 times their measured conductivities, but Cr₂O₃ at 3.4 times.", "The conductivity would be 4% higher without four-phonon scattering, and unchanged in the relaxation-time approximation.", "Our own correction for the longest sound waves, which phono3py's mesh samples poorly, gives 15% of the conductivity.", "Tunnelling isn't calculated again for the mean values without four-phonon scattering, with one isotope of each element and in grains, but is held at 0.32 W/(m K).", "By the fitted force constants, the lowest optical mode at Γ is 111 cm⁻¹, moving the atoms mostly along a, with 91% of its kinetic energy on Lu; and the lowest mode of the waves that double the cell, at the zone-boundary point q = (1, 0, 0) ≡ (0, 1, 0), is 68 cm⁻¹, moving the atoms mostly along a, with 67% of its kinetic energy on Lu and 23% on Mo.", "A separate calculation of its harmonic spectrum, by frozen waves, found no imaginary mode at its own wavevectors.", "The remaining notes are on the crystal's structure and ground state.", "A U works against bonds between atoms of Mo or W, and favours moments in their place: in our tests with r²SCAN, it removed the pairs of MoO₂'s measured structure, and took the real La₂Mo₂O₇ from 9 to 67 meV per atom above the hull. Here such atoms have moments and lie near enough to bond, so those moments, the structure and any gap may be false, and the crystal may seem more stable than it is."]}, "run_times": {"this_property": ["Drawing of randomly displaced supercells: 3 s on 4 vCPUs (AMD EPYC).", "r²SCAN+U single point, 62 runs (spin-polarised): from 42 s (72 atoms, 8 k-points) to 4.3 min (120 atoms, 12 k-points) on 16 vCPUs (AMD EPYC), summing to 1.9 h.", "PBEsol+U single point, 3 runs (24 atoms, spin-polarised): from 10 s (40 k-points) to 25 s (160 k-points) on 16 vCPUs (AMD EPYC), summing to 49 s.", "PBEsol+U single point, 2 runs (24 atoms, 24 k-points, spin-polarised, light settings): 13 to 15 s each on 4 vCPUs (AMD EPYC).", "PBEsol+U search for the lowest filling of the orbitals, 2 runs (24 atoms, 12 k-points, spin-polarised, light settings): 21 s to 2.0 min each on 4 vCPUs (AMD EPYC).", "PBEsol+U relaxation (24 atoms, 40 k-points, spin-polarised, 6 steps): 20 s on 16 vCPUs (AMD EPYC).", "PBEsol+U single point with band energies, 3 runs (24 atoms, 160 k-points, spin-polarised): from 24 s (bands at 30 k-points) to 43 s (bands at 146 k-points) on 16 vCPUs (AMD EPYC), summing to 93 s.", "PBEsol+U DFPT permittivity and Born charges with their ground state (24 atoms, 90 k-points, 144-point k-mesh for the field's response in a reduced basis, spin-polarised): 11 min on 16 vCPUs (AMD EPYC).", "phono3py and FourPhonon, phonon Boltzmann transport with three-phonon scattering and randomly sampled four-phonon processes, after a fit of force constants to given forces (12 atoms, 770 three-phonon q-points): 6.7 min on 16 vCPUs (AMD EPYC).", "Together these used 36 vCPU-hours."]}}